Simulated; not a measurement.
{"formula": "BaPt2Si2", "space_group": "C2/m", "property": "electric field gradients and quadrupole couplings", "method": {"name": "r²SCAN", "program": "dft", "known_error": "These runs use's own PAW data, which differ from the ground state's."}, "notes": ["The gradients are for atoms at rest. Vzz is the tensor's principal value of largest size. A coupling is the size of eQVzz/h, for the isotope's tabulated quadrupole moment Q (Stone, IAEA, INDC(NDS)-0833, 2021).", "Spin–orbit coupling is left out, which can move the gradients at and beside Pt. In our tests it moved some heavy elements' by next to nothing, and Bi's in Bi₂Se₃ by over half.", "We haven't compared a gradient at Pt with measurement, so the known error doesn't cover it."], "caution": "Some of these results are doubtful; see the notes after them.", "structure": {"cell": {"a": 5.589, "b": 6.927, "c": 6.262, "beta": 112.12}, "sites": [["Ba", "2a", 0, 0, 0], ["Pt", "4h", 0, 0.2081, 0.5], ["Si", "4i", 0.3728, 0, 0.6477]], "relaxed_in": "r²SCAN", "starting_structure": "a guess, made by putting other elements into a known structure and scaling its cell"}, "values": {"sites": {"Ba": {"Vzz_1e21_V_per_m2": -12.7, "asymmetry": 0.83, "isotope": "137Ba", "quadrupole_coupling_size_MHz": 72.7, "highest_NQR_line_MHz": 40.3}, "Pt": {"Vzz_1e21_V_per_m2": 24.5, "asymmetry": 0.66, "Vzz_axis": "at 67° to its shortest bond (to Si)"}, "Si": {"Vzz_1e21_V_per_m2": 3.51, "asymmetry": 0.26}}}, "ground_state": {"method": "r²SCAN", "program": "dft", "energy_above_hull_meV_per_atom": 101, "magnetic_order": "none"}, "notes_on_the_results": {"notes": ["By Löwdin's projections in the DFT code, Pt's d orbitals hold 8.99 electrons, and dxy + dx²−y² − (dxz + dyz)/2 − dz² is −0.23, with z along the axis of Vzz. These counts move charge from anions to cations, so they compare only between sites with like neighbours, and to about 0.03 electron. A positive imbalance makes Vzz more positive, but uneven p orbitals, which aren't counted, often outweigh it.", "The gradient at Pt is what is left of large parts that cancel.", "At Ba and Si, a coarser mesh of k-points may change the gradient by up to a quarter, or by 0.04 × 10²¹ V/m² where it is small.", "Where the asymmetry is near 1, Vzz's sign and axis say little.", "The remaining notes are on the crystal's structure and ground state.", "The crystal's relaxation moved far from the starting structure.", "The crystal lies 101 meV per atom above another structure of this formula, one built by analogy with a form of BaRu₂Ge₂, in space group C2/c."]}, "run_times": {"this_property": ["r²SCAN single point with electric field gradients (5 atoms, 4,212 k-points): 61 s on 4 vCPUs (Intel Xeon).", "r²SCAN single point with electric field gradients on a coarser k-mesh as a check (5 atoms, 1,800 k-points): 64 s on 4 vCPUs (Intel Xeon).", "r²SCAN single point (5 atoms, 768 k-points): 28 s on 4 vCPUs (Intel Xeon).", "Together these used 10 vCPU-minutes."]}}